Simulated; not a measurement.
{"formula": "Y2CoCu", "space_group": "Amm2", "property": "plasma frequency and Fermi velocity", "method": {"name": "r²SCAN", "program": "The DFT code and BoltzTraP2 26.3.1", "known_error": "In our tests on 28 metals, its plasma frequencies missed the measured ones by 13% in the median and were mostly too high, most of all in the magnets Fe and FeSn, at 1.7 and 2.6 times the measured."}, "notes": ["BoltzTraP2 interpolated the bands from 430 irreducible k-points. The sums over the Fermi surface are at 300 K, without spin–orbit coupling. The plasma frequency is Drude's, unscreened. All electrons are taken to have one mean free path λ, which isn't calculated. Correlations that make electrons heavier are left out.", "These are the figures of the magnetic order that is given, and can change much with that order.", "The remaining notes are on the crystal's structure and ground state.", "r²SCAN puts the magnetic metals Cr, Fe and Co too low in energy beside many of their compounds, so one that has been made can seem unstable, most of all where that element is among its competing phases.", "r²SCAN can give a metal moments that are too large, or that the real one lacks, and can choose the wrong order."], "caution": "The crystal's structure or ground state is in some doubt; see the notes after the results.", "values": {"plasma_frequency_eV": 3.56, "rms_fermi_velocity_1e5_m_per_s": 3.84, "resistivity_times_mean_free_path_1e-16_ohm_m2": 16.3, "lowest_plasma_frequency_eV": 2.75, "highest_plasma_frequency_eV": 4.11, "resistivity_times_mean_free_path_along_best_axis_1e-16_ohm_m2": 12.1, "resistivity_times_mean_free_path_along_worst_axis_1e-16_ohm_m2": 26.5, "spin_polarisation_of_current_percent": 32}, "structure": {"cell": {"a": 4.377, "b": 3.742, "c": 10.253}, "sites": [["Y", "2a", 0, 0, 0], ["Y", "2b", 0.5, 0, 0.2813], ["Co", "2a", 0, 0, 0.7096], ["Cu", "2b", 0.5, 0, 0.5742]], "relaxed_in": "r²SCAN", "starting_structure": "a calculated one from the Alexandria database"}, "ground_state": {"method": "r²SCAN", "program": "dft", "energy_above_hull_meV_per_atom": 54, "magnetic_order": "ferromagnetic", "kind_of_order_is_decided_in_this_method": false}, "notes_on_the_results": {"notes": ["The plasma frequency is 4.11 eV along a, 3.67 along b and 2.75 along c, with a root mean square of 3.56.", "The resistivity times λ is 12.1 × 10⁻¹⁶ Ω m² along a, 15.7 along b and 26.5 along c, with a harmonic mean of 16.3.", "The mean plasma frequency is 2.88 eV for the majority spin and 2.08 eV for the minority spin, which add in squares. In these sums the two spins have 0.31 and 0.38 states per eV and atom, with root-mean-square velocities of 4.65 and 3.03 × 10⁵ m/s. With one relaxation time, the current's spin polarisation is 32%, in favour of the majority spin.", "The remaining notes are on the crystal's structure and ground state.", "The magnetic order is undecided, since the lowest states are too close to rank with confidence."]}, "run_times": {"this_property": ["r²SCAN single point with band energies, 3 runs (4 atoms, 2,560 k-points, spin-polarised): from 30 s (bands at 320 k-points) to 35 s (bands at 156 k-points) on 16 vCPUs, summing to 98 s.", "BoltzTraP2, band interpolation and Boltzmann transport, 2 runs (4 atoms, 6 bands): 6 s (156 irreducible k-points) and 6 s (430 irreducible k-points) on 4 vCPUs (Intel Xeon).", "Together these used 27 vCPU-minutes."]}}